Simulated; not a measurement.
{"material": "Ca on BeTe(001)", "family": "semiconductors under one contact", "design": {"semiconductor": "BeTe", "face": "(001)", "contact": "Ca"}, "name": "Ca on BeTe(001)", "semiconductor": "BeTe", "semiconductor_face": "(001)", "contact": "Ca", "contact_structure": "fcc", "contact_space_group": "Fm-3m", "spin": "none, so any magnetic order is left out", "terminating_element": null, "segregated_element": null, "method": "Periodic cells of alternating semiconductor and contact, each with two interfaces and its own orientation of the contact, which takes the strain. The learned potential PET-MAD chose each cell's endings and arrangement. Our DFT code then relaxed all but the semiconductor's middle in r²SCAN (PAW, 480 eV). A barrier joins r²SCAN's Fermi level to the bulk's HSE06 band edges through the electrostatic potential in that middle, with spin–orbit coupling in the valence edge. It and the interface energy are means of the cell's two interfaces. The interface energy is against the bulk semiconductor and the strained contact, whose strain energy is the learned potential's, at the chemical potentials given, which are in the middle of any range that is left free, and against the pure element for any added atoms. That with no reservoir has each cell at the potentials that favour it least, of those that the two crystals allow. A relaxation has settled once its forces are under 0.12 eV/Å and the next step promises under 0.03 eV, or once they are under 0.35 eV/Å and two steps have gained under 0.03 eV.", "check_against_measurements": {"summary": "The calculated electron barriers were compared with 84 published values, for cleanly laid metals and a few silicides on 16 semiconductors, and their difference between two semiconductors under one contact was 0.42 eV off (root mean square), or 0.38 eV without two partly finished cases. Diamond, SiC, GaN and ZnO were then set aside, as their barriers had been 0.6 to 1.2 eV off in separate checks of changing the contact, and on the other eleven it was 0.30 eV off, against 0.58 eV for predicting none, with barriers that were 0.16 eV too low on average, and nearly 0.4 eV on ZnS, ZnTe and CdTe. The difference between two contacts on one III–V crystal was worse than predicting none, and so was that between two nitrides or other such compounds on Si or Ge. On Ge, counting a later comparison, six of the seven contacts that were calculated under 0.35 eV measure 0.49 to 0.60. The ordered alloys, InAs, GaSb, AlSb, AlP, BP, BAs, BeTe, CdSe, the polar faces of CdS, compound contacts on any of these but Si and Ge, hole barriers, interface energies and the effect of changing the face are unchecked.", "properties": {"electron barrier": {"bar": "missed, with an error in a change of 0.42 eV, against a bar of 0.40 and 1.50 for predicting no change, once two partly finished cases are counted", "least_change_taken_as_resolved": "0.45 eV"}}, "failed": {"a barrier's change between two contacts on one III–V crystal": "an error in a change of 0.22 eV, against a bar of 0.40 and 0.17 for predicting no change", "a barrier's change between two nitrides or other such compounds on Si or Ge": "an error in a change of 0.36 eV, against a bar of 0.40 and 0.26 for predicting no change"}}, "notes": ["every interface is clean and at 0 K; the search lets the outer 3 to 4 Å of each crystal mix, which for a reactive metal can take up most or all of the contact, as that may be only 11 Å thick", "the search is short and can miss the lowest arrangement, and the barriers have no image lowering or band bending", "the k-mesh is shifted to leave out the zone's centre, so states at a band's very edge aren't sampled; a negative barrier means that the Fermi level lies in the band, and its size is rough", "VASP supplied the band edges' small steps from the k-mesh to the true extrema, and the spin–orbit shift"], "caution": "Some of these results are doubtful; see the notes after them.", "electron_barrier_eV": 0.86, "hole_barrier_eV": 1.54, "hse06_band_gap_eV": 2.41, "interface_energy_J_per_m2": -2.33, "interface_energy_with_no_reservoir_J_per_m2": -1.9, "values_are": "means over the cells", "cells_without_a_result": 0, "barrier_standard_error_eV": 0.27, "barrier_standard_error_is": "from these cells' scatter", "chemical_potentials_against_the_elements_eV": {"Be": -0.47, "Te": -0.47, "Ca": 0.0}, "cells": [{"contact_face": "(100)", "contact_strains_percent": [1.7, 1.7], "area_angstrom2": 64.1, "formula": "Be32Ca21Te40", "electron_barrier_eV": 0.74, "hole_barrier_eV": 1.67, "interface_energy_J_per_m2": -2.42, "rough_electron_barriers_at_the_semiconductors_upper_and_lower_faces_from_the_field_in_its_middle_eV": [0.62, 0.87], "k_mesh": [4, 4, 1], "largest_force_eV_per_angstrom": 0.065, "relaxation_settled": true, "thickest_mixed_layer_angstrom": 3.0, "contact_atoms": 21, "contact_atoms_over_3.6_angstrom_from_the_semiconductors": 4, "structure_from_the_learned_potential": {"lattice_angstrom": [[8.005, 0.0, 0.0], [0.0, 8.005, 0.0], [-2.03, -3.918, 39.017]], "species": ["Ca", "Ca", "Ca", "Ca", "Te", "Te", "Ca", "Ca", "Te", "Te", "Te", "Te", "Be", "Be", "Be", "Be", "Te", "Te", "Te", "Te", "Be", "Be", "Be", "Be", "Te", "Te", "Te", "Te", "Be", "Be", "Be", "Be", "Te", "Te", "Te", "Te", "Be", "Be", "Be", "Be", "Te", "Te", "Te", "Te", "Be", "Be", "Be", "Be", "Te", "Te", "Te", "Te", "Be", "Be", "Be", "Be", "Te", "Te", "Te", "Te", "Be", "Be", "Be", "Be", "Te", "Te", "Te", "Te", "Be", "Be", "Be", "Be", "Te", "Te", "Te", "Te", "Ca", "Ca", "Ca", "Te", "Te", "Ca", "Ca", "Ca", "Ca", "Ca", "Ca", "Ca", "Ca", "Ca", "Ca", "Ca", "Ca"], "cartesian_positions_angstrom": [[4.018, 7.698, -15.744], [8.023, 7.696, -15.753], [8.037, 3.656, -13.878], [4.034, 3.657, -13.876], [2.029, 5.21, -15.639], [6.029, 5.215, -15.633], [2.002, 8.093, -12.262], [6.005, 8.092, -12.264], [8.007, 2.149, -11.209], [4.004, 5.856, -11.518], [8.007, 5.856, -11.515], [4.004, 2.149, -11.211], [2.002, 2.053, -9.772], [2.004, 5.915, -9.987], [6.004, 5.915, -9.988], [6.004, 2.052, -9.772], [2.004, 7.948, -8.557], [6.008, 7.948, -8.557], [2.005, 4.042, -8.44], [6.007, 4.042, -8.441], [4.005, -0.026, -7.104], [0.003, -0.025, -7.102], [8.007, 4.024, -7.033], [4.005, 4.024, -7.033], [4.003, 6.016, -5.656], [4.004, 1.984, -5.693], [0.001, 6.016, -5.656], [0.001, 1.985, -5.692], [6.004, 2.001, -4.245], [6.004, 6.004, -4.245], [2.001, 2.001, -4.245], [2.001, 6.004, -4.245], [6.004, 4.002, -2.83], [6.004, 8.005, -2.83], [2.001, 4.002, -2.83], [2.001, 8.005, -2.83], [0.0, 0.0, -1.415], [0.0, 4.002, -1.415], [4.002, 0.0, -1.415], [4.002, 4.002, -1.415], [0.0, 2.001, 0.0], [0.0, 6.004, 0.0], [4.002, 2.001, 0.0], [4.002, 6.004, 0.0], [2.001, 6.004, 1.415], [2.001, 2.001, 1.415], [6.004, 6.004, 1.415], [6.004, 2.001, 1.415], [2.001, 8.005, 2.83], [2.001, 4.002, 2.83], [6.004, 8.005, 2.83], [6.004, 4.002, 2.83], [4.002, 4.002, 4.245], [4.002, 0.0, 4.245], [8.005, 4.002, 4.245], [8.005, 0.0, 4.245], [4.014, 6.006, 5.66], [4.013, 1.996, 5.685], [-0.014, 6.005, 5.66], [-0.014, 1.996, 5.685], [1.999, 5.985, 7.015], [1.999, 2.022, 7.056], [6.001, 6.0, 7.072], [6.001, 2.003, 7.116], [1.999, 7.976, 8.431], [1.999, 4.029, 8.463], [6.002, 4.029, 8.51], [6.003, 7.967, 8.574], [3.99, 4.014, 9.864], [8.012, 4.014, 9.866], [3.888, 7.963, 9.886], [0.111, -0.043, 9.889], [3.893, 2.005, 11.279], [0.103, 2.005, 11.28], [0.132, 5.962, 11.486], [3.862, 5.962, 11.485], [5.999, 0.013, 12.031], [5.998, 3.906, 12.511], [1.997, 3.745, 12.869], [1.986, 0.689, 14.906], [5.989, 0.564, 15.04], [0.047, 6.288, 15.171], [3.926, 6.29, 15.166], [-0.027, 2.734, 16.006], [4.002, 2.735, 16.008], [5.988, 0.272, 18.204], [5.99, 4.734, 18.543], [1.986, 0.306, 18.118], [1.99, 4.76, 18.525], [3.995, 6.598, 21.383], [3.975, 2.382, 20.435], [8.001, 6.598, 21.379], [7.996, 2.382, 20.433]]}, "structure_relaxed_in_r2scan": {"lattice_angstrom": [[8.005, 0.0, 0.0], [0.0, 8.005, 0.0], [-2.024, -4.116, 38.97]], "species": ["Ca", "Ca", "Ca", "Ca", "Te", "Te", "Ca", "Ca", "Te", "Te", "Te", "Te", "Be", "Be", "Be", "Be", "Te", "Te", "Te", "Te", "Be", "Be", "Be", "Be", "Te", "Te", "Te", "Te", "Be", "Be", "Be", "Be", "Te", "Te", "Te", "Te", "Be", "Be", "Be", "Be", "Te", "Te", "Te", "Te", "Be", "Be", "Be", "Be", "Te", "Te", "Te", "Te", "Be", "Be", "Be", "Be", "Te", "Te", "Te", "Te", "Be", "Be", "Be", "Be", "Te", "Te", "Te", "Te", "Be", "Be", "Be", "Be", "Te", "Te", "Te", "Te", "Ca", "Ca", "Ca", "Te", "Te", "Ca", "Ca", "Ca", "Ca", "Ca", "Ca", "Ca", "Ca", "Ca", "Ca", "Ca", "Ca"], "cartesian_positions_angstrom": [[4.012, 8.146, -15.934], [8.014, 8.14, -15.946], [8.016, 3.749, -13.932], [4.013, 3.752, -13.929], [2.012, 5.792, -15.238], [6.014, 5.792, -15.237], [2.005, 7.909, -12.568], [6.01, 7.909, -12.569], [8.01, 1.979, -11.343], [4.006, 5.817, -11.4], [8.009, 5.816, -11.401], [4.007, 1.979, -11.344], [2.006, 1.962, -9.884], [2.005, 5.907, -9.939], [6.007, 5.907, -9.939], [6.008, 1.962, -9.884], [2.004, 7.937, -8.516], [6.006, 7.937, -8.516], [2.004, 3.956, -8.48], [6.006, 3.956, -8.48], [4.005, -0.036, -7.093], [0.002, -0.036, -7.093], [8.007, 3.975, -7.071], [4.005, 3.975, -7.071], [4.003, 5.984, -5.661], [4.003, 1.973, -5.667], [0.001, 5.984, -5.661], [0.001, 1.973, -5.666], [6.004, 2.001, -4.245], [6.004, 6.004, -4.245], [2.001, 2.001, -4.245], [2.001, 6.004, -4.245], [6.004, 4.002, -2.83], [6.004, 8.005, -2.83], [2.001, 4.002, -2.83], [2.001, 8.005, -2.83], [0.0, 0.0, -1.415], [0.0, 4.002, -1.415], [4.002, 0.0, -1.415], [4.002, 4.002, -1.415], [0.0, 2.001, 0.0], [0.0, 6.004, 0.0], [4.002, 2.001, 0.0], [4.002, 6.004, 0.0], [2.001, 6.004, 1.415], [2.001, 2.001, 1.415], [6.004, 6.004, 1.415], [6.004, 2.001, 1.415], [2.001, 8.005, 2.83], [2.001, 4.002, 2.83], [6.004, 8.005, 2.83], [6.004, 4.002, 2.83], [4.002, 4.002, 4.245], [4.002, 0.0, 4.245], [8.005, 4.002, 4.245], [8.005, 0.0, 4.245], [4.008, 6.007, 5.648], [4.009, 1.998, 5.663], [-0.007, 6.007, 5.648], [-0.008, 1.998, 5.663], [2.0, 5.99, 7.033], [2.0, 2.019, 7.056], [6.003, 6.008, 7.065], [6.003, 2.0, 7.093], [2.0, 7.991, 8.432], [2.0, 4.021, 8.457], [6.002, 4.023, 8.462], [6.002, 7.986, 8.532], [4.012, 4.015, 9.865], [7.992, 4.016, 9.865], [3.908, 7.969, 9.887], [0.091, -0.036, 9.887], [3.915, 2.024, 11.285], [0.082, 2.024, 11.284], [0.111, 5.96, 11.416], [3.887, 5.96, 11.415], [6.001, 0.002, 12.125], [6.0, 3.934, 12.685], [1.997, 3.781, 12.957], [1.995, 0.654, 14.948], [5.996, 0.573, 15.079], [0.046, 6.271, 15.436], [3.943, 6.27, 15.436], [-0.004, 2.733, 16.129], [3.992, 2.732, 16.132], [5.991, 0.267, 18.252], [5.991, 4.725, 18.763], [1.991, 0.302, 18.171], [1.99, 4.755, 18.758], [3.987, 6.774, 21.436], [3.979, 2.276, 20.516], [7.996, 6.775, 21.436], [8.003, 2.276, 20.515]]}}, {"contact_face": "(100)", "contact_strains_percent": [1.7, 1.7], "area_angstrom2": 80.1, "formula": "Be40Ca26Te48", "electron_barrier_eV": 1.39, "hole_barrier_eV": 1.02, "interface_energy_J_per_m2": -2.39, "rough_electron_barriers_at_the_semiconductors_upper_and_lower_faces_from_the_field_in_its_middle_eV": [1.68, 1.1], "depth_of_the_deepest_atom_whose_bonding_differs_from_the_bulks_angstrom": 5.7, "k_mesh": [4, 4, 1], "largest_force_eV_per_angstrom": 0.055, "relaxation_settled": true, "thickest_mixed_layer_angstrom": 8.0, "contact_atoms": 26, "contact_atoms_over_3.6_angstrom_from_the_semiconductors": 0, "structure_from_the_learned_potential": {"lattice_angstrom": [[4.002, 8.005, 0.0], [-8.005, 4.002, 0.0], [0.555, -2.252, 37.89]], "species": ["Te", "Te", "Ca", "Ca", "Ca", "Ca", "Te", "Te", "Te", "Te", "Be", "Ca", "Ca", "Ca", "Ca", "Be", "Be", "Be", "Be", "Te", "Te", "Te", "Te", "Te", "Be", "Be", "Be", "Be", "Be", "Te", "Te", "Te", "Te", "Te", "Be", "Be", "Be", "Be", "Be", "Te", "Te", "Te", "Te", "Te", "Be", "Be", "Be", "Be", "Be", "Te", "Te", "Te", "Te", "Te", "Be", "Be", "Be", "Be", "Be", "Te", "Te", "Te", "Te", "Te", "Be", "Be", "Be", "Be", "Be", "Te", "Te", "Te", "Te", "Te", "Be", "Be", "Be", "Be", "Be", "Te", "Te", "Te", "Te", "Te", "Be", "Be", "Be", "Be", "Ca", "Te", "Be", "Te", "Ca", "Ca", "Ca", "Te", "Ca", "Te", "Ca", "Te", "Ca", "Te", "Ca", "Te", "Ca", "Ca", "Ca", "Ca", "Ca", "Ca", "Ca", "Ca", "Ca", "Ca"], "cartesian_positions_angstrom": [[-4.886, 3.777, -17.676], [-2.986, 0.76, -16.014], [0.071, 3.632, -13.206], [-4.378, 9.901, -14.611], [-4.397, 3.205, -14.522], [-1.169, 6.983, -14.241], [-7.029, 4.909, -14.308], [1.474, 6.379, -12.442], [-1.973, 9.467, -12.526], [-3.18, 5.093, -12.272], [-5.638, 5.836, -12.371], [-0.211, 5.934, -9.993], [4.05, 7.888, -11.318], [-4.278, 8.001, -11.085], [-3.987, 2.485, -10.379], [-6.915, 6.485, -10.701], [-0.885, 2.319, -9.828], [-3.016, 10.148, -9.089], [2.949, 6.118, -9.14], [-1.984, 8.046, -8.566], [-1.975, 4.036, -8.476], [-5.941, 4.214, -8.603], [1.924, 8.231, -8.657], [1.906, 3.993, -8.539], [-3.965, 11.948, -7.157], [-3.997, 7.998, -7.087], [-4.016, 3.999, -7.044], [-0.041, 8.06, -7.025], [-0.04, 3.96, -6.978], [-0.012, 10.035, -5.667], [-3.996, 6.008, -5.692], [-4.004, 9.993, -5.694], [0.005, 1.948, -5.682], [0.013, 6.025, -5.686], [2.001, 6.004, -4.245], [-2.001, 2.001, -4.245], [-2.001, 6.004, -4.245], [-2.001, 10.006, -4.245], [-6.004, 6.004, -4.245], [2.001, 8.005, -2.83], [-2.001, 4.002, -2.83], [-2.001, 8.005, -2.83], [-6.004, 4.002, -2.83], [-6.004, 8.005, -2.83], [-4.002, 8.005, -1.415], [0.0, 0.0, -1.415], [0.0, 4.002, -1.415], [0.0, 8.005, -1.415], [-4.002, 4.002, -1.415], [-4.002, 10.006, 0.0], [0.0, 2.001, 0.0], [0.0, 6.004, 0.0], [0.0, 10.006, 0.0], [-4.002, 6.004, 0.0], [-2.001, 6.004, 1.415], [-2.001, 10.006, 1.415], [-6.004, 6.004, 1.415], [2.001, 6.004, 1.415], [-2.001, 2.001, 1.415], [-2.001, 8.005, 2.83], [-6.004, 4.002, 2.83], [-6.004, 8.005, 2.83], [2.001, 8.005, 2.83], [-2.001, 4.002, 2.83], [0.0, 4.002, 4.245], [0.0, 8.005, 4.245], [-4.002, 4.002, 4.245], [-4.002, 8.005, 4.245], [4.002, 8.005, 4.245], [0.096, 5.986, 5.709], [0.047, 10.0, 5.637], [-3.964, 6.001, 5.679], [-3.927, 10.013, 5.634], [0.006, 1.998, 5.668], [-1.93, 9.926, 6.963], [2.133, 5.915, 7.047], [-5.956, 6.181, 6.969], [-1.989, 1.975, 7.023], [-1.083, 6.004, 7.821], [-2.196, 8.068, 8.454], [2.027, 7.963, 8.494], [-5.945, 4.009, 8.44], [1.998, 4.055, 8.629], [-1.982, 3.786, 8.658], [0.078, 0.462, 9.609], [-0.183, 7.163, 9.486], [-0.07, 5.021, 9.614], [-3.958, 4.539, 9.588], [-1.228, 9.624, 10.813], [0.256, 1.361, 11.774], [-0.698, 6.19, 11.3], [-3.568, 5.908, 11.426], [-6.009, 7.855, 11.715], [1.871, 7.45, 11.61], [-1.918, 3.471, 12.022], [-3.643, 9.612, 12.788], [-5.764, 4.103, 13.806], [0.052, 5.879, 13.763], [-0.03, 9.009, 14.458], [-5.717, 6.873, 15.456], [-2.909, 6.72, 14.274], [-1.599, 1.282, 16.299], [2.873, 6.106, 15.441], [-6.147, 2.149, 16.445], [-3.664, 7.448, 17.827], [1.479, 7.334, 18.65], [-3.506, 3.408, 17.778], [-6.924, 4.931, 17.857], [-0.256, 4.399, 16.71], [-7.451, 2.164, 20.513], [-1.195, 1.844, 20.876], [-4.763, 4.534, 21.404], [-6.328, 7.815, 20.354], [-1.459, 6.174, 20.374]]}, "structure_relaxed_in_r2scan": {"lattice_angstrom": [[4.002, 8.005, 0.0], [-8.005, 4.002, 0.0], [0.554, -2.693, 38.107]], "species": ["Te", "Te", "Ca", "Ca", "Ca", "Ca", "Te", "Te", "Te", "Te", "Be", "Ca", "Ca", "Ca", "Ca", "Be", "Be", "Be", "Be", "Te", "Te", "Te", "Te", "Te", "Be", "Be", "Be", "Be", "Be", "Te", "Te", "Te", "Te", "Te", "Be", "Be", "Be", "Be", "Be", "Te", "Te", "Te", "Te", "Te", "Be", "Be", "Be", "Be", "Be", "Te", "Te", "Te", "Te", "Te", "Be", "Be", "Be", "Be", "Be", "Te", "Te", "Te", "Te", "Te", "Be", "Be", "Be", "Be", "Be", "Te", "Te", "Te", "Te", "Te", "Be", "Be", "Be", "Be", "Be", "Te", "Te", "Te", "Te", "Te", "Be", "Be", "Be", "Be", "Ca", "Te", "Be", "Te", "Ca", "Ca", "Ca", "Te", "Ca", "Te", "Ca", "Te", "Ca", "Te", "Ca", "Te", "Ca", "Ca", "Ca", "Ca", "Ca", "Ca", "Ca", "Ca", "Ca", "Ca"], "cartesian_positions_angstrom": [[-4.76, 3.933, -17.682], [-3.036, 0.824, -16.045], [-0.464, 3.27, -12.572], [-4.815, 10.424, -14.905], [-4.616, 3.327, -14.647], [-1.161, 6.923, -14.291], [-7.137, 5.22, -14.45], [1.264, 5.928, -12.506], [-2.281, 9.509, -12.896], [-3.328, 5.16, -12.516], [-5.803, 5.614, -12.281], [-0.012, 6.031, -9.711], [3.751, 7.791, -11.418], [-4.342, 7.977, -11.184], [-4.094, 2.542, -10.684], [-6.837, 6.077, -10.332], [-1.164, 2.087, -10.018], [-3.046, 10.075, -9.275], [2.998, 6.013, -9.127], [-2.04, 8.024, -8.592], [-1.931, 3.941, -8.565], [-5.978, 4.161, -8.721], [1.985, 8.138, -8.582], [1.949, 3.893, -8.508], [-3.955, 11.107, -7.638], [-3.986, 7.944, -7.033], [-3.966, 3.988, -7.155], [-0.049, 8.072, -7.069], [-0.061, 3.916, -6.945], [-0.02, 10.037, -5.697], [-3.99, 5.934, -5.693], [-3.993, 9.904, -5.601], [0.005, 1.946, -5.632], [0.005, 6.036, -5.705], [2.001, 6.004, -4.245], [-2.001, 2.001, -4.245], [-2.001, 6.004, -4.245], [-2.001, 10.006, -4.245], [-6.004, 6.004, -4.245], [2.001, 8.005, -2.83], [-2.001, 4.002, -2.83], [-2.001, 8.005, -2.83], [-6.004, 4.002, -2.83], [-6.004, 8.005, -2.83], [-4.002, 8.005, -1.415], [0.0, 0.0, -1.415], [0.0, 4.002, -1.415], [0.0, 8.005, -1.415], [-4.002, 4.002, -1.415], [-4.002, 10.006, 0.0], [0.0, 2.001, 0.0], [0.0, 6.004, 0.0], [0.0, 10.006, 0.0], [-4.002, 6.004, 0.0], [-2.001, 6.004, 1.415], [-2.001, 10.006, 1.415], [-6.004, 6.004, 1.415], [2.001, 6.004, 1.415], [-2.001, 2.001, 1.415], [-2.001, 8.005, 2.83], [-6.004, 4.002, 2.83], [-6.004, 8.005, 2.83], [2.001, 8.005, 2.83], [-2.001, 4.002, 2.83], [0.0, 4.002, 4.245], [0.0, 8.005, 4.245], [-4.002, 4.002, 4.245], [-4.002, 8.005, 4.245], [4.002, 8.005, 4.245], [0.092, 5.989, 5.693], [0.059, 10.014, 5.637], [-3.982, 6.014, 5.639], [-3.922, 10.025, 5.619], [-0.0, 2.013, 5.683], [-1.92, 9.997, 6.978], [2.139, 5.911, 7.026], [-5.952, 6.148, 6.996], [-1.987, 2.029, 7.071], [-1.045, 5.999, 7.844], [-2.159, 8.066, 8.347], [2.037, 7.949, 8.454], [-5.892, 4.05, 8.456], [2.001, 4.069, 8.603], [-2.057, 3.865, 8.673], [0.093, 0.527, 9.512], [-0.155, 7.181, 9.442], [-0.072, 5.028, 9.567], [-4.032, 4.149, 10.056], [-1.366, 9.488, 10.821], [0.268, 1.504, 11.653], [-0.693, 6.261, 11.273], [-3.361, 6.163, 11.39], [-5.983, 8.009, 11.709], [1.829, 7.644, 11.632], [-1.917, 3.578, 11.964], [-3.674, 9.859, 12.867], [-5.339, 4.298, 13.22], [0.124, 6.165, 13.861], [0.198, 9.307, 14.647], [-5.738, 6.767, 15.282], [-2.835, 7.02, 14.274], [-1.522, 1.073, 16.556], [2.901, 5.989, 15.585], [-6.156, 1.606, 16.701], [-3.792, 6.976, 17.857], [1.299, 7.093, 18.707], [-3.377, 3.158, 18.127], [-6.792, 4.652, 17.778], [-0.342, 4.211, 16.455], [-7.343, 1.818, 20.202], [-1.015, 1.228, 21.164], [-4.959, 4.417, 21.364], [-6.541, 7.659, 20.142], [-1.594, 5.987, 20.621]]}}, {"contact_face": "(110)", "contact_strains_percent": [1.7, -4.2], "area_angstrom2": 64.1, "formula": "Be32Ca20Te40", "electron_barrier_eV": 0.47, "hole_barrier_eV": 1.94, "interface_energy_J_per_m2": -2.2, "rough_electron_barriers_at_the_semiconductors_upper_and_lower_faces_from_the_field_in_its_middle_eV": [0.26, 0.67], "k_mesh": [6, 2, 1], "largest_force_eV_per_angstrom": 0.054, "relaxation_settled": true, "thickest_mixed_layer_angstrom": 3.1, "contact_atoms": 20, "contact_atoms_over_3.6_angstrom_from_the_semiconductors": 3, "structure_from_the_learned_potential": {"lattice_angstrom": [[4.002, 4.002, 0.0], [-8.005, 8.005, 0.0], [1.667, 1.514, 39.233]], "species": ["Ca", "Ca", "Te", "Te", "Ca", "Ca", "Ca", "Te", "Te", "Te", "Te", "Be", "Be", "Be", "Be", "Te", "Te", "Te", "Te", "Be", "Be", "Be", "Be", "Te", "Te", "Te", "Te", "Be", "Be", "Be", "Be", "Te", "Te", "Te", "Te", "Be", "Be", "Be", "Be", "Te", "Te", "Te", "Te", "Be", "Be", "Be", "Be", "Te", "Te", "Te", "Te", "Be", "Be", "Be", "Be", "Te", "Te", "Te", "Te", "Be", "Be", "Be", "Be", "Te", "Te", "Te", "Te", "Be", "Be", "Be", "Be", "Te", "Te", "Te", "Te", "Ca", "Ca", "Ca", "Ca", "Te", "Te", "Ca", "Ca", "Ca", "Ca", "Ca", "Ca", "Ca", "Ca", "Ca", "Ca", "Ca"], "cartesian_positions_angstrom": [[-3.65, 7.399, -16.08], [1.438, 2.304, -16.64], [3.291, 4.459, -15.486], [-1.553, 9.309, -15.053], [-6.135, 7.874, -12.847], [-1.912, 7.948, -12.307], [1.967, 4.132, -12.624], [-4.081, 9.971, -11.439], [-4.006, 6.001, -11.327], [0.046, 2.039, -11.438], [0.022, 5.967, -11.347], [-2.011, 2.063, -9.914], [-1.946, 5.916, -9.871], [-5.972, 6.051, -9.84], [-6.066, 9.991, -9.864], [-2.002, 7.991, -8.526], [2.021, 4.022, -8.527], [-1.985, 3.985, -8.463], [-6.023, 8.018, -8.472], [0.023, 4.007, -7.067], [0.002, 8.004, -7.067], [-3.997, 8.003, -7.072], [3.983, 4.006, -7.055], [0.004, 2.006, -5.668], [0.0, 6.004, -5.669], [-4.002, 6.003, -5.675], [-4.002, 10.002, -5.674], [-6.004, 6.004, -4.245], [2.001, 2.001, -4.245], [2.001, 6.004, -4.245], [-2.001, 6.004, -4.245], [-6.004, 8.005, -2.83], [2.001, 4.002, -2.83], [-2.001, 4.002, -2.83], [-2.001, 8.005, -2.83], [0.0, 8.005, -1.415], [-4.002, 8.005, -1.415], [0.0, 0.0, -1.415], [0.0, 4.002, -1.415], [-4.002, 6.004, 0.0], [-4.002, 10.006, 0.0], [0.0, 2.001, 0.0], [0.0, 6.004, 0.0], [2.001, 6.004, 1.415], [-2.001, 6.004, 1.415], [-2.001, 10.006, 1.415], [2.001, 2.001, 1.415], [-2.001, 4.002, 2.83], [-2.001, 8.005, 2.83], [-6.004, 8.005, 2.83], [2.001, 4.002, 2.83], [0.0, 0.0, 4.245], [0.0, 4.002, 4.245], [-4.002, 4.002, 4.245], [-4.002, 8.005, 4.245], [0.002, 1.999, 5.673], [0.007, 6.004, 5.679], [-4.008, 6.002, 5.681], [-4.01, 10.004, 5.681], [-2.002, 5.994, 7.052], [2.011, 5.993, 7.059], [-6.013, 6.011, 7.061], [1.994, 2.007, 7.064], [-2.016, 7.999, 8.486], [-1.961, 3.989, 8.484], [-6.044, 8.015, 8.505], [2.007, 3.999, 8.513], [-3.974, 3.986, 9.785], [-4.041, 8.034, 9.827], [0.019, 3.98, 9.889], [-0.022, 0.034, 9.912], [-4.026, 5.972, 11.241], [0.088, 6.002, 11.366], [-4.069, 10.023, 11.446], [0.011, 2.013, 11.48], [-2.018, 7.946, 12.437], [-6.018, 7.955, 12.898], [-1.973, 4.133, 12.883], [1.995, 4.081, 13.023], [-3.788, 7.017, 14.951], [3.97, 3.816, 15.515], [0.117, 6.408, 15.619], [-2.151, 9.319, 16.038], [-2.806, 5.627, 17.738], [-5.413, 8.428, 17.464], [-0.238, 2.864, 16.584], [-2.116, 9.026, 19.617], [3.29, 3.675, 18.794], [0.563, 6.317, 19.448], [-5.35, 8.267, 21.463], [0.073, 2.847, 20.563], [-2.619, 5.536, 21.547]]}, "structure_relaxed_in_r2scan": {"lattice_angstrom": [[4.002, 4.002, 0.0], [-8.005, 8.005, 0.0], [1.648, 1.49, 39.31]], "species": ["Ca", "Ca", "Te", "Te", "Ca", "Ca", "Ca", "Te", "Te", "Te", "Te", "Be", "Be", "Be", "Be", "Te", "Te", "Te", "Te", "Be", "Be", "Be", "Be", "Te", "Te", "Te", "Te", "Be", "Be", "Be", "Be", "Te", "Te", "Te", "Te", "Be", "Be", "Be", "Be", "Te", "Te", "Te", "Te", "Be", "Be", "Be", "Be", "Te", "Te", "Te", "Te", "Be", "Be", "Be", "Be", "Te", "Te", "Te", "Te", "Be", "Be", "Be", "Be", "Te", "Te", "Te", "Te", "Be", "Be", "Be", "Be", "Te", "Te", "Te", "Te", "Ca", "Ca", "Ca", "Ca", "Te", "Te", "Ca", "Ca", "Ca", "Ca", "Ca", "Ca", "Ca", "Ca", "Ca", "Ca", "Ca"], "cartesian_positions_angstrom": [[-3.744, 7.535, -16.113], [1.473, 2.277, -16.623], [3.135, 4.625, -15.48], [-1.444, 9.243, -15.047], [-6.249, 7.863, -13.183], [-1.922, 7.929, -12.374], [1.939, 4.081, -12.688], [-4.046, 9.976, -11.402], [-4.025, 6.006, -11.296], [0.049, 1.992, -11.403], [0.015, 5.952, -11.31], [-1.999, 2.047, -9.921], [-1.977, 5.921, -9.873], [-6.002, 6.065, -9.863], [-6.033, 9.968, -9.889], [-2.0, 8.0, -8.499], [2.016, 4.007, -8.507], [-1.99, 3.982, -8.454], [-6.012, 8.017, -8.445], [0.019, 4.001, -7.073], [-0.001, 7.999, -7.071], [-3.992, 8.002, -7.068], [3.988, 4.003, -7.06], [0.002, 2.002, -5.651], [0.0, 6.0, -5.655], [-4.0, 6.0, -5.656], [-4.001, 10.003, -5.652], [-6.004, 6.004, -4.245], [2.001, 2.001, -4.245], [2.001, 6.004, -4.245], [-2.001, 6.004, -4.245], [-6.004, 8.005, -2.83], [2.001, 4.002, -2.83], [-2.001, 4.002, -2.83], [-2.001, 8.005, -2.83], [0.0, 8.005, -1.415], [-4.002, 8.005, -1.415], [0.0, 0.0, -1.415], [0.0, 4.002, -1.415], [-4.002, 6.004, 0.0], [-4.002, 10.006, 0.0], [0.0, 2.001, 0.0], [0.0, 6.004, 0.0], [2.001, 6.004, 1.415], [-2.001, 6.004, 1.415], [-2.001, 10.006, 1.415], [2.001, 2.001, 1.415], [-2.001, 4.002, 2.83], [-2.001, 8.005, 2.83], [-6.004, 8.005, 2.83], [2.001, 4.002, 2.83], [0.0, 0.0, 4.245], [0.0, 4.002, 4.245], [-4.002, 4.002, 4.245], [-4.002, 8.005, 4.245], [0.002, 1.998, 5.655], [0.002, 6.001, 5.655], [-4.007, 6.002, 5.656], [-4.005, 10.006, 5.658], [-2.003, 5.988, 7.053], [2.004, 5.983, 7.059], [-6.007, 6.01, 7.061], [2.0, 2.006, 7.066], [-2.007, 8.0, 8.458], [-1.978, 3.979, 8.459], [-6.028, 8.015, 8.488], [2.003, 3.992, 8.495], [-3.978, 3.96, 9.812], [-4.02, 8.023, 9.848], [0.0, 3.972, 9.9], [-0.017, 0.045, 9.921], [-4.011, 5.98, 11.239], [0.04, 5.984, 11.336], [-4.053, 10.026, 11.409], [-0.017, 2.018, 11.456], [-1.973, 7.962, 12.54], [-6.009, 7.986, 12.923], [-2.051, 4.215, 13.173], [1.93, 4.164, 13.152], [-3.751, 7.117, 14.957], [4.09, 3.867, 15.41], [0.059, 6.39, 15.762], [-2.061, 9.356, 16.076], [-2.811, 5.608, 17.84], [-5.381, 8.406, 17.56], [-0.25, 2.858, 16.694], [-2.098, 9.03, 19.634], [3.291, 3.67, 18.762], [0.571, 6.295, 19.458], [-5.346, 8.284, 21.467], [0.091, 2.81, 20.565], [-2.597, 5.504, 21.602]]}}], "notes_on_the_results": {"notes": ["in cells 1, 2 and 3 the two interfaces together are rich in the semiconductor's anions, as the search could choose among a face's endings and add atoms; a real contact with fewer to draw on could have another barrier", "in cell 2 none of the contact's atoms is clear of the semiconductor's, so the Fermi level is the reacted layer's, which needn't be a metal", "in all of its cells the two crystals have mixed, so the interface isn't abrupt: the barrier there is that of the mixed layer found, and not of the contact's own crystal and face, and the interface energy includes the heat of that reaction, as far as this thin cell and short search let it go", "the search could add or remove atoms at the chemical potentials given, as if from a reservoir, and the interface energy includes what that gained; had the two crystals been their only source, with pure elements left over, the same cells would give −1.90 J/m², or less if those elements reacted in turn", "in cell 2 the thin contact has sheared, changed its structure or lost its order, as most atoms in its middle have left its crystal's sites, and the interface energy includes what that gained"]}, "run_times": ["structure search with the learned potential PET-MAD, 3 runs (92 to 114 atoms): 321 to 466 s each on 16 vCPUs (AMD EPYC, Intel Xeon).", "r²SCAN relaxation in our DFT code, 3 runs (92 to 114 atoms): 134 to 550 s each on 16 vCPUs (AMD EPYC).", "r²SCAN single point in our DFT code (93 atoms): 292 s on 16 vCPUs (AMD EPYC).", "r²SCAN single point in our DFT code, 2 runs (92 to 114 atoms): 70 to 222 s each on 16 vCPUs (AMD EPYC, Intel Xeon)."]}